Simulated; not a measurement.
{"formula": "BeZnGe2As4", "space_group": "I-4", "property": "point defect", "of": {"defect": "Al on Be's site"}, "method": {"name": "DD-RSH-CAM supercell at one k-point, with the atoms held where r²SCAN left them after a search in PBEsol, and corrected for its size", "program": "VASP 6.6.1, with our DFT code for the band gap and the permittivities, and pydefect 0.10.1 for the correction", "known_error": "Seventeen donors' levels were 0.19 eV from measured ones on average, but the six deeper than 0.1 eV were 0.4 off and the worst 1.7."}, "notes": ["Charges from +1 to −1 were calculated, in a supercell of 48 atoms whose images lie 10.3 Å apart. There, at one mean-value k-point, away from Γ, VASP relaxed eleven defect structures with PBEsol, and then, with r²SCAN, the best at each charge that the defect held. A relaxation stops, often at its first step in the second functional, once it is predicted to gain under 4 meV more in the first or 8 meV in the second, and that gain is counted. One that runs out of steps may have up to 50 meV left. The size correction (after Kumagai and Oba) uses a static permittivity of 13.4 to 13.7 by axis.", "Only the nearest neighbours are listed, so longer bonds may be left out.", "A shallow level's depth isn't the hybrid's own, since the model takes its mass and permittivity from the study in r²SCAN."], "caution": "Some of these results are doubtful; see the notes after them.", "values": {"host_band_gap_eV": 1.34, "stable_charges": [1, 0], "transition_levels": [{"charges": "+1/0", "above_valence_band_eV": 1.32, "below_conduction_band_eV": 0.02, "kind": "shallow donor"}]}, "structure": {"cell": {"a": 5.53, "c": 11.049}, "sites": [["Be", "2a", 0, 0, 0], ["Zn", "2c", 0, 0.5, 0.25], ["Ge", "2b", 0, 0, 0.5], ["Ge", "2d", 0, 0.5, 0.75], ["As", "8g", 0.2363, 0.2369, 0.12]], "relaxed_in": "r²SCAN", "starting_structure": "a calculated one from the Open Quantum Materials Database"}, "ground_state": {"method": "r²SCAN", "program": "our DFT code", "energy_above_hull_meV_per_atom": 9, "magnetic_order": "none"}, "notes_on_the_results": {"notes": ["VASP then ran DD-RSH-CAM on two of the defect's structures and on the perfect cell, with the atoms held. Those are the states that were stable in r²SCAN or might become so, and the hybrid hasn't tested any other charge. The valence-band top is the perfect cell's highest level, moved by r²SCAN's step from its k-point to the true top, and the gap of 1.3 eV is DD-RSH-CAM's by our DFT code. DD-RSH-CAM's share of exact exchange falls from 100% at short range to 8% at long range, which is the inverse of the crystal's electronic permittivity, and is half way between at 0.4 Å.", "As the Fermi level rises through the gap, the defect's charge goes from +1 to 0. (+1/0) is shallow: no deeper state of its electron was found, and a hydrogen-like model with a calculated band mass of 0.23 free-electron masses binds it by roughly 0.018 eV. No negative state was found to be stable in the gap.", "Counting from the valence-band top, the study from r²SCAN's energies, in HSE06's gap of 1.3 eV, has (+1/0) shallow, about 0.018 eV from the conduction-band bottom by a hydrogen-like model.", "At a charge of +1, it has 4 As at 2.43 Å, where Be had 4 As at 2.28 Å.", "In DD-RSH-CAM some of the charge is in a band at a charge of 0, so that state is left out.", "At a charge of −1 the extra electrons spread widely from each of the search's usual starting structures that settled in PBEsol, whose conduction band lies too low. So four distorted starting structures were relaxed again at a k-point where that band lies 0.19 eV higher. None gave a settled structure with those electrons localised in the gap. A DX centre isn't ruled out.", "These further numbers aren't settled. A state at a charge of 0 isn't counted, since some of the charge is in a band. If it is counted, then by DD-RSH-CAM's own states, at +1 and 0, (+1/0) lies 0.16 eV inside the conduction band. The energy of so spread an electron depends on the cell. At its one k-point, the perfect crystal's lowest empty level lies 0.53 eV above the conduction-band bottom, and the electron gains up to 0.16 eV by exchange with itself.", "The remaining notes are on the crystal's structure and ground state.", "At its size, the gap in r²SCAN is typically 20 to 40% too narrow, by our tests, and can be under half the real one."]}, "run_times": {"this_property": ["Our DFT code, r²SCAN DFPT permittivity and Born charges with their ground state (8 atoms, 128 k-points, 432-point k-mesh for the density and further k-points of its own for the field's response): 1.9 min on 16 vCPUs (AMD EPYC).", "Our DFT code, RPA@r²SCAN dielectric matrix at one q-point with its ground state (8 atoms, 4 k-points, 705 empty bands, 150 eV screening cutoff): 12 s on 16 vCPUs (AMD EPYC).", "Our DFT code, DD-RSH-CAM single point (8 atoms, 5×5×5 k-mesh): 61 s on 16 vCPUs (AMD EPYC).", "Our DFT code, DD-RSH-CAM's screened stand-in single point with band energies (8 atoms, 5×5×5 k-mesh, bands at 3 k-points): 1.7 min on 16 vCPUs (AMD EPYC).", "Our DFT code, r²SCAN single point (8 atoms, 4×4×4 k-mesh): 8 s on 4 vCPUs (AMD EPYC).", "Our DFT code, HSE06 single point with band energies (8 atoms, 5×5×5 k-mesh, bands at 3 k-points): 98 s on 16 vCPUs (AMD EPYC).", "Our DFT code, r²SCAN single point with band energies (8 atoms, 128 k-points, bands at 4 k-points): 11 s on 4 vCPUs (AMD EPYC).", "Our DFT code, r²SCAN DFPT Γ-point phonons, permittivity and Born charges with their ground state (8 atoms, 128 k-points, 432-point k-mesh for the density and further k-points of its own for the field's response): 2.1 min on 16 vCPUs (AMD EPYC).", "pydefect, finite-size charge corrections, 11 runs: 2 to 3 s each on 4 vCPUs (AMD EPYC), summing to 28 s.", "Its runs, timed or not, include those on the perfect crystal, and the semilocal search for the defect's structures."]}}